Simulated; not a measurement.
{"formula": "K2Ag", "space_group": "P6/mmm", "property": "electric field gradients and quadrupole couplings", "method": {"name": "r²SCAN", "program": "dft", "known_error": "In our tests on 74 crystals, 83 quadrupole couplings of various elements lay typically 10% from the measured ones, and within 25% four times in five, though small ones can be far off."}, "notes": ["The gradients are for atoms at rest. Vzz is the tensor's principal value of largest size. A coupling is the size of eQVzz/h, for the isotope's tabulated quadrupole moment Q (Stone, IAEA, INDC(NDS)-0833, 2021)."], "caution": "Some of these results are doubtful; see the notes after them.", "structure": {"cell": {"a": 5.864, "c": 3.819}, "sites": [["K", "2c", "1/3", "2/3", 0], ["Ag", "1b", 0, 0, 0.5]], "relaxed_in": "r²SCAN", "starting_structure": "a calculated one from the Materials Cloud three-dimensional crystals database, as copied in the data set Massive Atomic Diversity"}, "values": {"sites": {"K": {"Vzz_1e21_V_per_m2": -0.58, "asymmetry": 0.0, "Vzz_axis": "along c", "isotope": "39K", "quadrupole_coupling_size_MHz": 0.839, "highest_NQR_line_MHz": 0.419}, "Ag": {"Vzz_1e21_V_per_m2": 0.3, "asymmetry": 0.0}}}, "ground_state": {"method": "r²SCAN", "program": "dft", "energy_above_hull_meV_per_atom": 222, "magnetic_order": "none"}, "notes_on_the_results": {"notes": ["At Ag, a coarser mesh of k-points may change the gradient by up to a quarter, or by 0.04 × 10²¹ V/m² where it is small.", "The remaining notes are on the crystal's structure and ground state.", "Another structure of this formula, one from Alexandria in space group P-1, lies 184 meV per atom below the crystal."]}, "run_times": {"this_property": ["r²SCAN single point with electric field gradients (3 atoms, 10,469 k-points): 6 s on 16 vCPUs (AMD EPYC).", "r²SCAN single point with electric field gradients (3 atoms, 4,116 k-points): 11 s on 4 vCPUs (AMD EPYC).", "Together these used 2.3 vCPU-minutes."]}}